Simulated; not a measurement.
{"formula": "ScAm(BO3)2", "space_group": "R-3", "property": "Bader charges", "method": {"name": "r²SCAN, with Bader's analysis of the density", "program": "our DFT code", "known_error": "In our tests on over 100 crystals, our DFT code's and VASP's mean charges of an element differed by 0.01 e in the median, and by about 0.3 e at most, in perchlorates, where our DFT code's match a calculation with all the electrons."}, "notes": ["A Bader charge is not an oxidation state: in a salt it's usually smaller, and in an alloy it also counts how the atoms share the space.", "Our own script averages the atoms' charges, and gives any maximum of the density on a bond between two like atoms of a non-metal or metalloid to those atoms.", "The values leave out spin–orbit coupling.", "The remaining notes are on the crystal's structure and ground state.", "Nearly all the compounds of Am from which the hull is built are copies of like elements' compounds, so a missing competing phase is likelier than usual.", "A partly filled 5f shell has several states in r²SCAN, and a calculation can end in one that is up to 0.1 eV per atom above the lowest, with another gap and another ranking of the magnetic orders. In our tests against measurement, r²SCAN bound trivalent americium too weakly, by about 0.8 eV for each Am atom, and tetravalent by 0.4. So it can make americium divalent where it really isn't.", "The ground state's moments on americium are the spins alone, without the orbital moments that spin–orbit coupling brings. In trivalent americium, the usual kind, the orbital moment cancels the spin, so americium may really have no moment.", "r²SCAN puts the filled 5f levels of americium too high and the empty ones too low, so the real gap may be much wider than r²SCAN's, as it was by 1.5 to 2 eV in our tests of three dioxides.", "With spin–orbit coupling a gap in r²SCAN is usually too narrow, so it needn't be nearer the real one than the gap without.", "r²SCAN can choose the wrong magnetic order, or give one to a crystal that really has none."], "caution": "The crystal's structure or ground state is in some doubt; see the notes after the results.", "values": {"mean_charges_e": {"Sc": 2.18, "Am": 2.22, "B": 2.41, "O": -1.54}, "mean_basin_volumes_Å3": {"Sc": 8.3, "Am": 17.9, "B": 1.6, "O": 14.2}}, "structure": {"cell": {"a": 4.93, "c": 16.355}, "sites": [["Sc", "3a", 0, 0, 0], ["Am", "3b", 0, 0, 0.5], ["B", "6c", 0, 0, 0.2576], ["O", "18f", 0.0322, 0.2938, 0.7441]], "relaxed_in": "r²SCAN", "starting_structure": "a guess, made by putting other elements into another crystal's structure, with its cell estimated from like compounds, by learned potentials and a fit to DFT's volumes"}, "ground_state": {"method": "r²SCAN", "program": "our DFT code", "energy_above_hull_meV_per_atom": 23, "magnetic_order": "ferromagnetic", "kind_of_order_is_decided_in_this_method": false}, "notes_on_the_results": {"notes": ["The remaining notes are on the crystal's structure and ground state.", "The magnetic order is undecided, since the lowest states are too close to rank with confidence.", "A distortion to a lower symmetry strains the crystal by up to 1.3% and shifts atoms by up to 0.02 Å, which is averaged out in the structure that is given."]}, "run_times": {"this_property": ["Our DFT code, r²SCAN single point with Bader charges (10 atoms, 360 k-points, spin-polarised): 51 s on 16 vCPUs (Intel Xeon)."]}}